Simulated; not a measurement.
{"series": "Permittivity and gap: a (101) superlattice of rutile TiO₂ and another oxide, with 1 and 1 planes of cations in turn, stress-free", "what_changes": "that oxide", "about": "These values are gathered from the members' own records, and the series may have further members that aren't given here. A pair of members is compared in the methods that have both. The methods disagree on it if two put it in opposite orders, each by more than any stated margin, and it's otherwise too close to tell if one is within that margin. Signs are counted likewise. A percentage is null where the mean size is within the margin. Agreement between methods doesn't show that they're right.", "quantities": [{"quantity": "1000 over the static permittivity normal to the layers", "methods_and_checks": ["DFT in VASP at 0 K, in small ordered cells, from structures that the learned potential PET-MAD proposed. Each functional has its own relaxations. A ferroelectric cell's permittivity is that of one frozen domain. So a dopant or strain that makes it more polar can lower it here, and yet raise it at room temperature, by bringing the Curie point nearer. No such permittivity has a check against measurements. Of the checks against measurements that bear on such cells, r²SCAN+rVV10 passed 1 and missed 2, as the members' records say. None was of a superlattice. Undoped rutile TiO₂ is much too soft here. Its permittivity in r²SCAN+rVV10 is about 270 along a and 440 along c, against a measured 90 and 167 at room temperature, and 115 and 251 at 4 K (Samara and Peercy). So it probably turns polar too readily with strain or dopants. In PBEsol even the stress-free crystal distorts, by its vibration at (½, ½, ¼), which the real one doesn't."], "members": [{"member": "GeO₂", "note": "Its own record lists a doubt.", "r²SCAN+rVV10": 24.7, "PBEsol": 9.0, "LDA": 20.8}, {"member": "HfO₂", "note": "By formal charges, its ions' shifts give a polarisation in µC/cm² of 14.4 in r²SCAN+rVV10, 15.9 in PBEsol and 13 in the LDA. Its own record lists a doubt.", "r²SCAN+rVV10": 21.1, "PBEsol": 19.3, "LDA": 19.9}, {"member": "SiO₂", "note": "By formal charges, its ions' shifts give a polarisation in µC/cm² of 11.2 in r²SCAN+rVV10, 16.3 in PBEsol and 14.7 in the LDA. Its own record lists a doubt.", "r²SCAN+rVV10": 22.4, "PBEsol": 30.5, "LDA": 29.3}, {"member": "SnO₂", "note": "By formal charges, its ions' shifts give a polarisation in µC/cm² of 11.4 in r²SCAN+rVV10, 13.5 in PBEsol and 10.5 in the LDA. Its own record lists a doubt.", "r²SCAN+rVV10": 43.7, "PBEsol": 41.3, "LDA": 42.6}, {"member": "ZrO₂", "note": "By formal charges, its ions' shifts give a polarisation in µC/cm² of 15.3 in r²SCAN+rVV10, 16.4 in PBEsol and 13.5 in the LDA. Its own record lists a doubt.", "r²SCAN+rVV10": 16.2, "PBEsol": 15.0, "LDA": 15.7}], "agreement": {"margin": 0.5, "all methods": {"on_each_member's_sign": {"agree": 5, "disagree": 0}, "on_each_pair's_order": {"agree": 7, "disagree": 3}}, "PBEsol against r²SCAN+rVV10": {"on_each_member's_sign": {"agree": 5, "disagree": 0}, "on_each_pair's_order": {"agree": 7, "disagree": 3}, "mean_difference": -2.6, "mean_absolute_difference_as_percent_of_the_mean_size": 22.8, "mean_absolute_difference_in_changes_between_members_as_percent_of_their_mean_size": 83.3}, "LDA against r²SCAN+rVV10": {"on_each_member's_sign": {"agree": 5, "disagree": 0}, "on_each_pair's_order": {"agree": 9, "disagree": 1}, "mean_difference": 0.04, "mean_absolute_difference_as_percent_of_the_mean_size": 10.6, "mean_absolute_difference_in_changes_between_members_as_percent_of_their_mean_size": 38.1}}}, {"quantity": "1000 over the mean static permittivity", "methods_and_checks": ["DFT in VASP at 0 K, in small ordered cells, from structures that the learned potential PET-MAD proposed. Each functional has its own relaxations. A ferroelectric cell's permittivity is that of one frozen domain. So a dopant or strain that makes it more polar can lower it here, and yet raise it at room temperature, by bringing the Curie point nearer. No such permittivity has a check against measurements. Of the checks against measurements that bear on such cells, r²SCAN+rVV10 passed 1 and missed 2, as the members' records say. None was of a superlattice. Undoped rutile TiO₂ is much too soft here. Its permittivity in r²SCAN+rVV10 is about 270 along a and 440 along c, against a measured 90 and 167 at room temperature, and 115 and 251 at 4 K (Samara and Peercy). So it probably turns polar too readily with strain or dopants. In PBEsol even the stress-free crystal distorts, by its vibration at (½, ½, ¼), which the real one doesn't."], "members": [{"member": "GeO₂", "note": "Its own record lists a doubt.", "r²SCAN+rVV10": 9.3, "LDA": 6.5}, {"member": "HfO₂", "note": "By formal charges, its ions' shifts give a polarisation in µC/cm² of 14.4 in r²SCAN+rVV10, 15.9 in PBEsol and 13 in the LDA. Its own record lists a doubt.", "r²SCAN+rVV10": 22.3, "PBEsol": 23.1, "LDA": 19.4}, {"member": "SiO₂", "note": "By formal charges, its ions' shifts give a polarisation in µC/cm² of 11.2 in r²SCAN+rVV10, 16.3 in PBEsol and 14.7 in the LDA. Its own record lists a doubt.", "r²SCAN+rVV10": 13.1, "PBEsol": 20.3, "LDA": 19.2}, {"member": "SnO₂", "note": "By formal charges, its ions' shifts give a polarisation in µC/cm² of 11.4 in r²SCAN+rVV10, 13.5 in PBEsol and 10.5 in the LDA. Its own record lists a doubt.", "r²SCAN+rVV10": 22.9, "PBEsol": 27.6, "LDA": 20.5}, {"member": "ZrO₂", "note": "By formal charges, its ions' shifts give a polarisation in µC/cm² of 15.3 in r²SCAN+rVV10, 16.4 in PBEsol and 13.5 in the LDA. Its own record lists a doubt.", "r²SCAN+rVV10": 19.4, "PBEsol": 19.5, "LDA": 17.1}]}, {"quantity": "the permittivity between fields of ±1 MV/cm normal to the layers", "methods_and_checks": ["DFT in VASP at 0 K, in small ordered cells, from structures that the learned potential PET-MAD proposed. Each functional has its own relaxations. Of the checks against measurements that bear on such cells, r²SCAN+rVV10 passed none and missed 1, as the members' records say. None was of a superlattice."], "members": [{"member": "GeO₂", "note": "Its own record lists a doubt.", "r²SCAN+rVV10": 39.8, "PBEsol": 64.4, "LDA": 46.5}, {"member": "HfO₂", "note": "Its own record lists a doubt.", "r²SCAN+rVV10": 47.3, "PBEsol": 51.6, "LDA": 50.1}, {"member": "SiO₂", "note": "Its own record lists a doubt.", "r²SCAN+rVV10": 49.0, "PBEsol": 33.4, "LDA": 34.8}, {"member": "SnO₂", "note": "Its own record lists a doubt.", "r²SCAN+rVV10": 22.9, "PBEsol": 24.2, "LDA": 23.5}, {"member": "ZrO₂", "note": "Its own record lists a doubt.", "r²SCAN+rVV10": 61.4, "PBEsol": 66.0, "LDA": 62.9}], "agreement": {"margin": 1.8, "all methods": {"on_each_member's_sign": {"agree": 5, "disagree": 0}, "on_each_pair's_order": {"agree": 6, "disagree": 2, "too_close_to_tell": 2}}, "PBEsol against r²SCAN+rVV10": {"on_each_member's_sign": {"agree": 5, "disagree": 0}, "on_each_pair's_order": {"agree": 6, "disagree": 2, "too_close_to_tell": 2}, "mean_difference": 3.84, "mean_absolute_difference_as_percent_of_the_mean_size": 22.9, "mean_absolute_difference_in_changes_between_members_as_percent_of_their_mean_size": 97.1}, "LDA against r²SCAN+rVV10": {"on_each_member's_sign": {"agree": 5, "disagree": 0}, "on_each_pair's_order": {"agree": 8, "disagree": 1, "too_close_to_tell": 1}, "mean_difference": -0.52, "mean_absolute_difference_as_percent_of_the_mean_size": 11.7, "mean_absolute_difference_in_changes_between_members_as_percent_of_their_mean_size": 51.0}}}, {"quantity": "the gap, in eV", "methods_and_checks": ["DFT in VASP at 0 K, in small ordered cells, from structures that the learned potential PET-MAD proposed. Each functional has its own relaxations, but for the hybrids and any G₀W₀, which are on the r²SCAN+rVV10 structures. Of the checks against measurements that bear on such cells, HSE06 passed 1 and missed none, as the members' records say. None was of a superlattice."], "members": [{"member": "GeO₂", "note": "Its own record lists a doubt.", "r²SCAN+rVV10": 1.94, "PBEsol": 1.48, "LDA": 1.44, "HSE06": 3.25, "dielectric-dependent hybrid": 3.12}, {"member": "HfO₂", "note": "Its own record lists a doubt.", "r²SCAN+rVV10": 2.87, "PBEsol": 2.54, "LDA": 2.42, "HSE06": 4.1, "dielectric-dependent hybrid": 4.08}, {"member": "SiO₂", "note": "Its own record lists a doubt.", "r²SCAN+rVV10": 1.99, "PBEsol": 1.67, "LDA": 1.59, "HSE06": 3.29, "dielectric-dependent hybrid": 3.26}, {"member": "SnO₂", "note": "Its own record lists a doubt.", "r²SCAN+rVV10": 2.33, "PBEsol": 1.89, "LDA": 1.81, "HSE06": 3.62, "dielectric-dependent hybrid": 3.59}, {"member": "ZrO₂", "note": "Its own record lists a doubt.", "r²SCAN+rVV10": 2.87, "PBEsol": 2.52, "LDA": 2.41, "HSE06": 4.08, "dielectric-dependent hybrid": 4.0}], "agreement": {"margin": 0.02, "all methods": {"on_each_member's_sign": {"agree": 5, "disagree": 0}, "on_each_pair's_order": {"agree": 9, "disagree": 0, "too_close_to_tell": 1}}, "PBEsol against r²SCAN+rVV10": {"on_each_member's_sign": {"agree": 5, "disagree": 0}, "on_each_pair's_order": {"agree": 9, "disagree": 0, "too_close_to_tell": 1}, "mean_difference": -0.38, "mean_absolute_difference_as_percent_of_the_mean_size": 15.8, "mean_absolute_difference_in_changes_between_members_as_percent_of_their_mean_size": 14.2}, "LDA against r²SCAN+rVV10": {"on_each_member's_sign": {"agree": 5, "disagree": 0}, "on_each_pair's_order": {"agree": 9, "disagree": 0, "too_close_to_tell": 1}, "mean_difference": -0.466, "mean_absolute_difference_as_percent_of_the_mean_size": 19.4, "mean_absolute_difference_in_changes_between_members_as_percent_of_their_mean_size": 10.6}, "HSE06 against r²SCAN+rVV10": {"on_each_member's_sign": {"agree": 5, "disagree": 0}, "on_each_pair's_order": {"agree": 9, "disagree": 0, "too_close_to_tell": 1}, "mean_difference": 1.27, "mean_absolute_difference_as_percent_of_the_mean_size": 52.8, "mean_absolute_difference_in_changes_between_members_as_percent_of_their_mean_size": 9.9}, "dielectric-dependent hybrid against r²SCAN+rVV10": {"on_each_member's_sign": {"agree": 5, "disagree": 0}, "on_each_pair's_order": {"agree": 9, "disagree": 0, "too_close_to_tell": 1}, "mean_difference": 1.21, "mean_absolute_difference_as_percent_of_the_mean_size": 50.4, "mean_absolute_difference_in_changes_between_members_as_percent_of_their_mean_size": 13.1}}}]}